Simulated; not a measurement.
{"formula": "NaBr", "space_group": "Fm-3m", "property": "the elastic constants, and the bulk, shear and Young's moduli", "method": {"name": "small strains, starting from the crystal as relaxed in PBEsol", "program": "our DFT code", "run_in": "PBEsol", "as_run": ["Our DFT code strained the relaxed crystal, in PBEsol."], "in_general": "The cell is strained slightly along each independent direction, its atoms are relaxed, and the elastic constants are read from the stresses, in the ground state's own method and magnetic order. The moduli are Hill's means for a dense polycrystal at 0 K. They say how a perfect crystal gives at first, and nothing of when it yields or breaks. Our DFT code, VASP or ABINIT gives the forces and stresses, and our own scripts fit the constants to them. Outside our DFT code they also relax the atoms, and they correct VASP's stress for its cutoff."}, "notes": ["Our DFT code strained the relaxed crystal, in PBEsol."], "structure": {"cell": {"a": 5.927}, "sites": [["Na", "4a", 0, 0, 0], ["Br", "4b", 0.5, 0.5, 0.5]], "relaxed_in": "PBEsol", "starting_structure": "a measured one from the Crystallography Open Database"}, "values": {"bulk_modulus_in_GPa": 22, "shear_modulus_in_GPa": 12, "Young's_modulus_in_GPa": 31}, "notes_on_the_results": {"notes": ["Elastic constants in GPa (atoms relaxed under strains of about 1%): C₁₁ = 45.5, C₁₂ = 9.5, C₄₄ = 9.3.", "A polycrystal, by Hill's mean: bulk modulus 21.5 GPa, shear modulus 12.2 GPa, Young's modulus 30.7 GPa, Poisson's ratio 0.26."]}, "run_times": {"this_calculation": ["Our DFT code, PBEsol relaxation in a fixed cell for the elastic constants, 2 runs (2 atoms, 7×7×7 k-mesh, 1 step): 1 s each on 4 vCPUs (Intel Xeon)."]}}